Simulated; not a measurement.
{"formula": "ScFeGa3", "space_group": "Pm-3m", "property": "magnetic ground state among collinear orders", "method": {"name": "r²SCAN", "program": "dft", "known_error": "On metals of V to Ni other than oxides and halides in our tests, it told rightly whether a magnet has a net moment or is an antiferromagnet in 82 of 96, made strong magnets' net moments 14% too large on average, and gave moments to 13 of 22 that have no magnetic order. Its competing phases and elements may have used any of our builds. Put on one zero, their energies agreed within 0.13 meV per atom in nine of ten, but about one magnetic run in fifty ended in another state."}, "notes": ["The moments are spins alone, and a site's is that within a sphere whose radius is about 0.4 of its atom's shortest bond.", "r²SCAN puts the magnetic metals Cr, Fe and Co too low in energy beside many of their compounds, so one that has been made can seem unstable, most of all where that element is among its competing phases.", "Plain r²SCAN's moments in the antiferromagnetic metals that we tested were about right where the measured ones are large, but 1 to 2 μB too high where those are about 2 μB or less. Plain r²SCAN also gives moments, small or large, to many metals that have no magnetic order."], "caution": "Some of these results are doubtful; see the notes after them.", "values": {"magnetic_order": "antiferromagnetic", "kind_of_order_is_decided_in_this_method": false, "net_moment_μB_per_formula_unit": 0.0, "site_moments_μB": {"Fe": [2.27, -2.27, 2.13, -2.13]}, "list_of_orders": [{"order": "the ground state's order (spins opposed in 2/3 of the Fe–Fe pairs at 4.32 Å and 1/3 at 6.11 Å)", "energy_meV_per_magnetic_atom": -145}, {"order": "spins opposed in 2/3 of the Fe–Fe pairs at 4.32 Å and none at 6.11 Å", "energy_meV_per_magnetic_atom": -139}, {"order": "spins opposed in half of the Fe–Fe pairs at 4.32 Å and all at 6.11 Å", "energy_meV_per_magnetic_atom": -67}, {"order": "parallel spins (1.3 μB on Fe)", "energy_meV_per_magnetic_atom": 0}]}, "structure": {"cell": {"a": 6.158}, "sites": [["Sc", "3c", 0, 0.5, 0.5], ["Fe", "3d", 0.5, 0, 0], ["Ga", "1b", 0.5, 0.5, 0.5], ["Ga", "8g", 0.2149, 0.2149, 0.2149]], "relaxed_in": "r²SCAN", "starting_structure": "a calculated one, made by putting other elements into a structure from the Materials Project or the Crystallography Open Database and relaxing it with the learned potential PET-OMat"}, "ground_state": {"method": "r²SCAN", "program": "dft", "energy_above_hull_meV_per_atom": 45}, "notes_on_the_results": {"notes": ["By their coarse meshes of k-points, the list's energies can be several meV off.", "The magnetic order is undecided, since the lowest states are too close to rank with confidence. One of them has a net moment of 0.6 μB per formula unit, and the values are for another. Spins are opposed in 2/3 of the Fe–Fe pairs at 4.35 Å and in 1/3 at 6.16 Å.", "This is the lowest state found from ten collinear starts. The list's distances and energies, per Fe, are from rougher runs with fewer k-points, on the structure relaxed from parallel spins. With the two compared states relaxed and with the full k-points, this state lies 168 meV per Fe below parallel spins. The list leaves out the state without moments, which lies at +122.", "By our own fit to the orders' energies, the Fe–Fe pairs at 4.32 Å favour opposed spins, yet this order has 1/3 of them parallel. So a non-collinear order, which this search leaves out, may be lower.", "In its magnetic order, a distortion shifts atoms by up to 0.05 Å, which is averaged out in the structure that is given."]}}